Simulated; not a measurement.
{"material": "Os(0001) on Mo-ended MoC(0001) (tungsten carbide structure)", "family": "metal films on conducting carbides and nitrides", "design": {"metal": "Os(0001)", "substrate": "MoC(0001):Mo"}, "interface": "Os(0001) on Mo-ended MoC(0001) (tungsten carbide structure)", "metal_structure": "hcp", "model": "A clean film on a clean face, at 0 K. It is strained to a common cell with at least six of its atoms to a layer, and never to a smaller one or a multiple of that, even where the two lattices match, so it usually meets the face at many different sites. The work of adhesion is the work to part them, or twice the metal's surface energy if that is less. The contact angle follows from it by the Young–Dupré equation.", "method": "r²SCAN+rVV10 with PAW at 450 eV, in the DFT code. The learned potential PET-MAD searched for the face's reconstruction and the film's placing, and DFT relaxed the lowest that it found, with the ceramic's lower half held and the film's outer layers rigid. There is no dipole correction. Each material's crystal and surface energy, and an insulator's band edges, were calculated once beforehand, and aren't among this design's timed runs.", "check_against_measurements": {"summary": "The work of adhesion was compared with published wetting, mostly read at second hand (Samsonov 1980, Xiao 1996, Nicholas 1998, Frage 2002, and others). Nearly all is of liquid drops, whose works were divided by 0.78, the median ratio of the liquids' measured tensions to the calculated surface energies. Only six pairs on these crystals were scored, too few for a verdict. Changes between Ag, Cu, Co and Ni on TiN were 0.89 J/m² off, against 1.68 for predicting none. The one change of substrate was 2.7 J/m² off, against a single doubtful angle for Co on ZrN, so the least change is supported only for a change of metal. On TiN and TiC, Ag, Cu, Co and Sn came out 0.5 to 1.2 J/m² too high. Pairs that reacted in the laboratory or were disputed were left out, though some are allowed here, such as Co on TiC. The angle was not scored, and the height is unchecked. Those six are all on the rock salt structure. Two that were found later, Cu on Mo₂C and Ag on Ti₂SnC, were missed by 0.1 and 0.2 J/m². The second was calculated to wet fully, so its value is just twice silver's surface energy. The other structures are unchecked, as are films of Sb, Bi and compounds.", "properties": {"work of adhesion": {"bar": "missed, with an error in a change of 1.30 J/m² where at most 0.45 was allowed, on 4 independent changes where 8 were needed", "least_change_taken_as_resolved": "1.5 J/m²"}}}, "warnings": ["This face's ending names its highest atoms, or an ionic crystal's highest cation, which needn't make up its whole outer plane."], "work_of_adhesion_J_per_m2": 5.83, "work_to_part_J_per_m2": 5.83, "work_to_part_before_sides_relax_J_per_m2": 6.28, "work_to_part_by_PET_MAD_J_per_m2": 5.44, "given_back_as_sides_relax_J_per_m2": {"film": 0.24, "ceramic": 0.21}, "contact_angle_degrees": 53, "metal_surface_energy_J_per_m2": 3.64, "ceramic_surface_energy_mean_of_both_faces_J_per_m2": 5.04, "first_layer_above_highest_ceramic_atom_angstrom": 2.27, "first_layer_to_nearest_ceramic_atom": {"Os–Mo": {"least_angstrom": 2.49, "mean_angstrom": 2.59, "film_atoms": 13, "film_atoms_near_the_least": 13, "near_means_within_angstrom": 0.35}, "Os–C": {"least_angstrom": 3.65, "mean_angstrom": 3.78, "film_atoms": 13, "film_atoms_near_the_least": 12, "near_means_within_angstrom": 0.35}}, "in_the_top_angstrom_of_a_cell_of_the_bare_face": "1 Mo", "area_angstrom2": 87.8, "film_principal_strains": [0.0226, 0.0226], "angle_as_laid_between_film_shortest_in_plane_bond_and_face_shortest_repeat_degrees": 16.1, "k_mesh": [3, 3, 1], "crystals": ["MoC is indexed in P-6m2, with a = 2.906 Å, c = 2.815 Å, as DFT relaxed it. It started from the Materials Project's entry mp-2305, which PET-MAD relaxed first."], "structure_relaxed_by_PET_MAD": {"cell_angstrom": [[8.718, 5.033, 0.0], [-8.718, 5.033, 0.0], [0.0, 0.0, 26.463]], "elements": ["Mo", "Mo", "Mo", "Mo", "Mo", "Mo", "Mo", "Mo", "Mo", "Mo", "Mo", "Mo", "C", "C", "C", "C", "C", "C", "C", "C", "C", "C", "C", "C", "Mo", "Mo", "Mo", "Mo", "Mo", "Mo", "Mo", "Mo", "Mo", "Mo", "Mo", "Mo", "C", "C", "C", "C", "C", "C", "C", "C", "C", "C", "C", "C", "Mo", "Mo", "Mo", "Mo", "Mo", "Mo", "Mo", "Mo", "Mo", "Mo", "Mo", "Mo", "C", "C", "C", "C", "C", "C", "C", "C", "C", "C", "C", "C", "Os", "Os", "Os", "Os", "Os", "Os", "Os", "Os", "Os", "Os", "Os", "Os", "Os", "Os", "Os", "Os", "Os", "Os", "Os", "Os", "Os", "Os", "Os", "Os", "Os", "Os", "Os", "Os", "Os", "Os", "Os", "Os", "Os", "Os", "Os", "Os", "Os", "Os", "Os", "Os", "Os", "Os", "Os", "Os", "Os", "Os", "Os", "Os", "Os", "Os", "Os", "Os"], "positions_angstrom": [[-5.668, 4.952, 12.188], [-4.293, 2.464, 12.21], [-2.91, 5.182, 12.233], [-1.401, 7.645, 12.227], [-1.525, 2.49, 12.211], [-0.101, 5.027, 12.226], [1.518, 7.46, 12.226], [-8.582, 4.966, 12.234], [1.313, 2.435, 12.192], [2.787, 4.949, 12.234], [-4.358, 7.709, 12.189], [5.828, 5.108, 12.211], [-5.797, 3.316, 10.834], [4.313, 5.844, 10.849], [-2.902, 3.409, 10.849], [-1.447, 5.923, 10.825], [-1.406, 0.811, 10.85], [-0.038, 3.364, 10.833], [1.408, 5.849, 10.826], [0.044, 8.357, 10.826], [1.51, 0.788, 10.844], [2.834, 3.33, 10.843], [-4.343, 5.945, 10.842], [5.839, 3.383, 10.834], [-5.801, 5.032, 9.407], [-4.358, 2.515, 9.416], [-2.903, 5.048, 9.416], [-1.447, 7.558, 9.411], [-1.456, 2.518, 9.416], [-0.01, 5.036, 9.411], [1.456, 7.541, 9.411], [0.01, -0.009, 9.417], [1.446, 2.509, 9.408], [2.892, 5.029, 9.416], [4.355, 2.527, 9.407], [5.813, 5.036, 9.416], [-5.812, 3.356, 8.069], [4.359, 5.872, 8.069], [-2.906, 3.356, 8.069], [-1.453, 5.872, 8.069], [-1.453, 0.839, 8.069], [0.0, 3.356, 8.069], [1.453, 5.872, 8.069], [-0.0, 8.389, 8.069], [1.453, 0.839, 8.069], [2.906, 3.356, 8.069], [-4.359, 5.872, 8.069], [5.812, 3.356, 8.069], [-5.812, 5.034, 6.581], [-4.359, 2.518, 6.581], [-2.906, 5.034, 6.581], [-1.453, 7.551, 6.581], [-1.453, 2.518, 6.581], [0.0, 5.034, 6.581], [1.453, 7.551, 6.581], [0.0, 0.001, 6.581], [1.453, 2.518, 6.581], [2.906, 5.034, 6.581], [4.359, 2.518, 6.581], [5.812, 5.034, 6.581], [-5.811, 3.357, 5.5], [4.36, 5.873, 5.5], [-2.905, 3.357, 5.5], [-1.452, 5.873, 5.5], [-1.452, 0.84, 5.5], [0.001, 3.357, 5.5], [1.454, 5.873, 5.5], [0.001, 8.39, 5.5], [1.454, 0.84, 5.5], [2.907, 3.357, 5.5], [-4.358, 5.873, 5.5], [5.813, 3.357, 5.5], [-5.61, 12.594, 14.512], [-2.888, 11.742, 14.549], [-3.563, 14.345, 14.556], [0.375, 8.277, 14.478], [-0.296, 11.024, 14.557], [-0.795, 13.672, 14.509], [7.196, 11.27, 14.476], [2.339, 10.258, 14.585], [1.934, 12.996, 14.58], [1.192, 15.682, 14.475], [4.505, 11.98, 14.583], [-4.807, 9.861, 14.554], [-2.264, 8.971, 14.512], [-4.462, 11.387, 16.664], [-1.79, 10.56, 16.664], [-2.408, 13.286, 16.664], [-7.155, 12.152, 16.665], [0.856, 9.804, 16.667], [0.276, 12.545, 16.651], [-0.401, 15.236, 16.666], [3.558, 9.049, 16.652], [2.926, 11.745, 16.67], [2.278, 14.507, 16.668], [5.64, 10.922, 16.668], [4.942, 13.641, 16.65], [-1.107, 7.844, 16.665], [-5.569, 12.52, 18.808], [-2.887, 11.745, 18.808], [-3.557, 14.455, 18.808], [0.466, 8.261, 18.808], [-0.204, 10.971, 18.808], [-0.875, 13.681, 18.808], [7.172, 11.358, 18.808], [2.478, 10.196, 18.808], [1.808, 12.907, 18.808], [1.137, 15.617, 18.808], [4.49, 12.132, 18.808], [-4.898, 9.809, 18.808], [-2.216, 9.035, 18.808], [-4.451, 11.358, 20.964], [-1.769, 10.584, 20.964], [-2.44, 13.294, 20.964], [-7.134, 12.132, 20.964], [0.914, 9.809, 20.964], [0.243, 12.52, 20.964], [-0.428, 15.23, 20.964], [3.596, 9.035, 20.964], [2.925, 11.745, 20.964], [2.255, 14.455, 20.964], [5.608, 10.971, 20.964], [4.937, 13.681, 20.964], [-1.098, 7.873, 20.964]]}, "structure_relaxed_by_DFT": {"cell_angstrom": [[8.718, 5.033, 0.0], [-8.718, 5.033, 0.0], [0.0, 0.0, 26.463]], "elements": ["Mo", "Mo", "Mo", "Mo", "Mo", "Mo", "Mo", "Mo", "Mo", "Mo", "Mo", "Mo", "C", "C", "C", "C", "C", "C", "C", "C", "C", "C", "C", "C", "Mo", "Mo", "Mo", "Mo", "Mo", "Mo", "Mo", "Mo", "Mo", "Mo", "Mo", "Mo", "C", "C", "C", "C", "C", "C", "C", "C", "C", "C", "C", "C", "Mo", "Mo", "Mo", "Mo", "Mo", "Mo", "Mo", "Mo", "Mo", "Mo", "Mo", "Mo", "C", "C", "C", "C", "C", "C", "C", "C", "C", "C", "C", "C", "Os", "Os", "Os", "Os", "Os", "Os", "Os", "Os", "Os", "Os", "Os", "Os", "Os", "Os", "Os", "Os", "Os", "Os", "Os", "Os", "Os", "Os", "Os", "Os", "Os", "Os", "Os", "Os", "Os", "Os", "Os", "Os", "Os", "Os", "Os", "Os", "Os", "Os", "Os", "Os", "Os", "Os", "Os", "Os", "Os", "Os", "Os", "Os", "Os", "Os", "Os", "Os"], "positions_angstrom": [[-5.64, 4.934, 12.221], [-4.298, 2.508, 12.245], [-2.896, 5.167, 12.266], [-1.386, 7.639, 12.251], [-1.488, 2.472, 12.247], [-0.107, 5.046, 12.251], [1.5, 7.449, 12.251], [-8.609, 4.96, 12.268], [1.281, 2.418, 12.222], [2.79, 4.973, 12.267], [-4.359, 7.745, 12.221], [5.789, 5.086, 12.245], [-5.8, 3.322, 10.864], [4.304, 5.856, 10.895], [-2.891, 3.413, 10.895], [-1.447, 5.932, 10.857], [-1.411, 0.799, 10.897], [-0.033, 3.364, 10.864], [1.401, 5.846, 10.858], [0.051, 8.354, 10.858], [1.521, 0.78, 10.894], [2.821, 3.325, 10.893], [-4.343, 5.96, 10.893], [5.835, 3.381, 10.865], [-5.797, 5.029, 9.431], [-4.354, 2.515, 9.435], [-2.9, 5.053, 9.438], [-1.444, 7.561, 9.433], [-1.456, 2.513, 9.435], [-0.013, 5.035, 9.433], [1.459, 7.537, 9.433], [0.015, -0.015, 9.438], [1.443, 2.506, 9.431], [2.886, 5.028, 9.438], [4.354, 2.531, 9.431], [5.811, 5.037, 9.435], [-5.812, 3.356, 8.069], [4.359, 5.872, 8.069], [-2.906, 3.356, 8.069], [-1.453, 5.872, 8.069], [-1.453, 0.839, 8.069], [0.0, 3.356, 8.069], [1.453, 5.872, 8.069], [0.0, 8.389, 8.069], [1.453, 0.839, 8.069], [2.906, 3.356, 8.069], [-4.359, 5.872, 8.069], [5.812, 3.356, 8.069], [-5.812, 5.034, 6.581], [-4.359, 2.518, 6.581], [-2.906, 5.034, 6.581], [-1.453, 7.551, 6.581], [-1.453, 2.518, 6.581], [0.0, 5.034, 6.581], [1.453, 7.551, 6.581], [0.0, 0.001, 6.581], [1.453, 2.518, 6.581], [2.906, 5.034, 6.581], [4.359, 2.518, 6.581], [5.812, 5.034, 6.581], [-5.811, 3.357, 5.5], [4.36, 5.873, 5.5], [-2.905, 3.357, 5.5], [-1.452, 5.873, 5.5], [-1.452, 0.84, 5.5], [0.001, 3.357, 5.5], [1.454, 5.873, 5.5], [0.001, 8.39, 5.5], [1.454, 0.84, 5.5], [2.907, 3.357, 5.5], [-4.358, 5.873, 5.5], [5.813, 3.357, 5.5], [-5.606, 12.581, 14.514], [-2.895, 11.743, 14.558], [-3.611, 14.343, 14.548], [0.386, 8.265, 14.49], [-0.284, 11.068, 14.549], [-0.814, 13.674, 14.514], [7.195, 11.293, 14.489], [2.338, 10.276, 14.576], [1.935, 12.981, 14.574], [1.166, 15.677, 14.489], [4.48, 11.979, 14.575], [-4.788, 9.827, 14.548], [-2.264, 8.983, 14.514], [-4.471, 11.366, 16.672], [-1.777, 10.57, 16.672], [-2.434, 13.3, 16.671], [-7.158, 12.146, 16.673], [0.868, 9.805, 16.68], [0.259, 12.54, 16.673], [-0.416, 15.236, 16.673], [3.56, 9.045, 16.672], [2.918, 11.745, 16.685], [2.262, 14.49, 16.68], [5.623, 10.939, 16.68], [4.934, 13.651, 16.672], [-1.111, 7.853, 16.673], [-5.577, 12.519, 18.772], [-2.894, 11.745, 18.772], [-3.565, 14.455, 18.772], [0.459, 8.26, 18.772], [-0.212, 10.97, 18.772], [-0.883, 13.681, 18.772], [7.165, 11.358, 18.772], [2.47, 10.196, 18.772], [1.8, 12.906, 18.772], [1.129, 15.617, 18.772], [4.482, 12.132, 18.772], [-4.906, 9.809, 18.772], [-2.224, 9.035, 18.772], [-4.459, 11.358, 20.928], [-1.777, 10.583, 20.928], [-2.447, 13.294, 20.928], [-7.142, 12.132, 20.928], [0.906, 9.809, 20.928], [0.235, 12.519, 20.928], [-0.436, 15.229, 20.928], [3.588, 9.035, 20.928], [2.918, 11.745, 20.928], [2.247, 14.455, 20.928], [5.6, 10.97, 20.928], [4.929, 13.681, 20.928], [-1.106, 7.873, 20.928]]}, "run_times": ["search of a film's placings with PET-MAD (124 atoms): 95 s on 16 vCPUs (AMD EPYC).", "r²SCAN+rVV10 relaxation of a slab, 5 runs (52 to 124 atoms): 76 to 460 s each on 16 vCPUs (AMD EPYC, Intel Xeon)."]}